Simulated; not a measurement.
{"material": "amorphous Ga₅₁Si₃₀W₁₉ oxide", "nominal_atomic_percent": {"Ga": 17.38, "O": 65.93, "Si": 10.22, "W": 6.47}, "how_its_cells_were_made": "The learned potential PET-MAD-S 1.6 cooled 6 melts of about 101 atoms (starting temperature 3500 to 4100 K) at 77 to 91 K/ps, with its pressure corrected to DFT's, to 45% of their starting temperature, and then to 300 K in a few ps. VASP, in r²SCAN+rVV10 without spin, then relaxed each glass's atoms and volume at 0 K. Springs kept the hot anions from pairing. So fast a quench leaves more disorder than a real glass has, and the composition may really crystallise or unmix.", "cell": "Number 2 of 6. One cell's values scatter about the glass's.", "atoms_in_the_cell": {"Ga": 18, "O": 67, "Si": 11, "W": 6}, "structure": {"method": "A learned potential's quench, last relaxed in r²SCAN+rVV10 by our DFT code.", "cubic_cell_side_angstrom": 11.427, "positions_angstrom": {"Ga": [[4.86, 3.33, 11.27], [7.59, 10.68, 1.38], [1.69, 0.44, 3.11], [2.02, 2.77, 5.12], [0.18, 4.85, 3.84], [10.94, 2.37, 6.25], [11.07, 8.94, 8.76], [5.41, 6.2, 5.09], [11.24, 6.35, 6.74], [2.07, 0.08, 6.52], [4.05, 0.76, 4.07], [7.98, 3.06, 6.43], [5.79, 6.12, 10.48], [4.26, 10.78, 0.89], [2.88, 9.14, 9.58], [8.81, 1.91, 0.42], [1.37, 11.27, 10.56], [7.46, 3.44, 9.38]], "O": [[9.09, 7.56, 3.4], [9.88, 9.98, 7.74], [4.49, 6.23, 8.99], [3.62, 4.54, 10.82], [5.67, 10.72, 9.4], [6.58, 3.42, 7.64], [10.37, 0.64, 5.5], [1.0, 5.99, 5.26], [3.26, 10.82, 10.65], [1.85, 5.65, 9.36], [2.83, 7.33, 1.88], [11.38, 0.28, 2.76], [2.94, 6.52, 7.0], [10.06, 9.52, 2.04], [5.07, 2.79, 1.51], [9.9, 8.5, 10.12], [7.21, 7.12, 9.89], [3.87, 8.72, 8.14], [10.77, 3.04, 9.42], [5.98, 0.25, 1.05], [9.46, 2.48, 7.21], [4.48, 1.76, 10.38], [9.21, 0.08, 0.91], [5.44, 10.87, 5.23], [5.73, 1.24, 3.48], [1.32, 5.24, 2.55], [10.76, 5.63, 9.8], [3.31, 0.01, 2.29], [5.14, 6.62, 0.62], [2.58, 11.21, 4.77], [0.92, 4.07, 11.24], [2.84, 4.2, 5.9], [0.66, 10.35, 6.53], [1.28, 1.78, 6.55], [8.96, 6.65, 0.66], [7.36, 1.62, 5.43], [0.34, 10.62, 0.42], [11.0, 4.65, 7.34], [10.57, 2.3, 0.53], [6.23, 4.33, 10.45], [9.6, 6.73, 5.87], [5.43, 4.34, 5.65], [3.77, 3.87, 8.26], [0.22, 3.27, 4.75], [3.03, 11.4, 8.07], [9.85, 5.1, 3.44], [7.68, 2.1, 1.85], [0.82, 6.64, 0.32], [0.32, 7.64, 2.76], [1.28, 1.6, 10.4], [8.66, 4.63, 8.75], [0.34, 7.7, 7.71], [5.24, 1.5, 7.78], [8.19, 4.5, 5.38], [1.15, 9.83, 9.38], [6.91, 6.43, 4.14], [7.84, 2.0, 10.34], [5.5, 7.12, 6.66], [4.72, 9.11, 1.24], [8.28, 10.42, 5.74], [3.69, 6.29, 4.5], [10.61, 9.21, 4.62], [3.2, 7.91, 10.81], [2.56, 2.05, 3.56], [4.03, 1.97, 5.74], [7.6, 9.15, 0.45], [7.59, 10.75, 3.19]], "Si": [[3.34, 5.06, 9.36], [1.35, 6.71, 1.87], [4.25, 7.27, 7.63], [0.17, 2.71, 10.79], [0.74, 5.53, 10.59], [3.98, 7.75, 0.79], [10.25, 4.43, 8.78], [2.62, 5.8, 5.59], [10.4, 8.43, 3.17], [10.66, 10.94, 1.52], [6.14, 1.7, 1.96]], "W": [[7.06, 11.38, 4.81], [4.5, 0.5, 9.08], [8.68, 6.02, 4.49], [4.76, 3.21, 6.84], [10.35, 10.38, 6.03], [8.47, 7.85, 10.98]]}}, "density": {"method": "The volume that VASP's r²SCAN+rVV10 gave after the learned potential's quench.", "known_error": "It was 4% from the measured density (root mean square) in 45 oxide glasses and dense films.", "g_per_cm3": 4.16}, "thermal_conductivity": {"method": "Calculated by the harmonic theory of Allen and Feldman, in r²SCAN+rVV10 without spin, by our plane-wave PAW DFT code. That relaxed the cell's atoms again at its volume, to 0.003 eV/Å, and found its force constants by perturbation theory, at 500 eV and Γ. They were interpolated to 4×4×4 wavevectors, with the long-ranged forces of the Born charges. A mode's diffusivity sums its couplings to the others by the heat flux, and we gave that sum's delta function a Gaussian's standard deviation of 1.2 meV, which is four spacings of the lower half of the modes. The modes have Bose–Einstein statistics, and the structure is frozen at every temperature. Anharmonicity, the long free paths of sound waves, any electrons' heat and a film's interfaces are left out.", "known_error": "It usually reads low, and it failed its check on films. For about 55 bulk oxide glasses at room temperature, it gave a median 0.8 of the measured value, and 0.65 to 1.1 for eight in ten. About a quarter of those were measured as diffusivities, which we multiplied by our own heat capacities. For 19 oxide and nitride films the median was 0.8 too, but that range was 0.5 to 1.6, and it predicted the changes between one laboratory's films no better than assuming none. In–Zn and In–Ga–Zn oxides read 0.45 to 0.75, and no oxide of Hf or Zr could be checked. Other temperatures are nearly unchecked, and the cold values can be much lower still, as Si₃N₄'s was at 100 K.", "at_300_k_w_per_m_k": 0.537, "along_x_y_and_z_at_300_k_w_per_m_k": [0.602, 0.516, 0.493], "by_temperature_w_per_m_k": {"100 K": 0.326, "150 K": 0.414, "200 K": 0.47, "250 K": 0.508, "300 K": 0.537, "400 K": 0.577, "500 K": 0.602, "600 K": 0.619}}, "dielectric_response": {"method": "Perturbation theory in r²SCAN+rVV10 by our DFT code, on a shifted 2×2×2 mesh, with the ions' part from the harmonic modes at Γ. One soft mode can dominate that part in a cell.", "known_error": "These weren't themselves checked against measurements. In 356 oxide cells both constants were a median 2% above those of a method in VASP, whose static constant erred by about 25% against measured oxides. That one was 1.6 to 1.8 times too high for five of nine films with much La or Zr, and only 0.4 to 0.6 of the four highest measured constants, those of Nb₂O₅, SrTa₂O₆, LaLuO₃ and a bismuth borate.", "electronic_dielectric_constant": 2.87, "static_dielectric_constant": 8.16, "mean_born_charges_e": {"Ga": 2.92, "O": -1.77, "Si": 3.32, "W": 4.88}}, "run_times": ["r²SCAN+rVV10 relaxation, perturbation theory with a field and Allen–Feldman sums in our DFT code (102 atoms): 593 s on 16 vCPUs (AMD EPYC)."]}